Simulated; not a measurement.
{"formula": "CaScO(BO3)", "space_group": "Pnma", "property": "band gap under pressure", "method": {"name": "r²SCAN, from cells of slightly less and more volume with the shape and atoms relaxed, at 0 K", "program": "dft", "known_error": "In our tests of r²SCAN on nine mostly stiff crystals without moments, the gap's dE/d ln V was on average 1.0 eV from the measured one and its dE/dP 7 meV per GPa, though a soft crystal's error per GPa can be many times that."}, "notes": ["The remaining notes are on the crystal's structure and ground state.", "The gap in r²SCAN is typically 20 to 30% too narrow, by our tests."], "values": {"gap_slope_with_pressure_meV_per_GPa": 36.4, "gap_slope_with_log_volume_eV": -4.37, "least_direct_gap_slope_with_log_volume_eV": -4.37, "hydrostatic_bulk_modulus_GPa": 120}, "structure": {"cell": {"a": 10.272, "b": 3.349, "c": 9.387}, "sites": [["Ca", "4c", 0.089, 0.25, 0.1563], ["Sc", "4c", 0.1085, 0.25, 0.5733], ["B", "4c", 0.1966, 0.25, 0.8649], ["O", "4c", 0.0028, 0.25, 0.3839], ["O", "4c", 0.0635, 0.25, 0.8752], ["O", "4c", 0.2576, 0.25, 0.7339], ["O", "4c", 0.2682, 0.25, 0.9897]], "relaxed_in": "r²SCAN", "starting_structure": "a measured one from the Crystallography Open Database"}, "ground_state": {"method": "r²SCAN", "program": "dft", "energy_above_hull_meV_per_atom": 0, "band_gap_eV": 4.83, "magnetic_order": "none"}, "notes_on_the_results": {"notes": ["With 2% less and more volume (steps of 0.02 in ln V), and the shape and atoms relaxed, the pressure changes by +2.50 and −2.31 GPa, which is a bulk modulus of 120 GPa. Each 1% of volume changes a by 0.20%, b by 0.37% and c by 0.42%.", "The r²SCAN gap changes by +88 meV when squeezed and by −86 meV when stretched, so dE/d ln V is −4.37 eV and dE/dP is 36.4 meV per GPa.", "The gap stays direct, so the least direct gap has nearly the same slope."]}, "run_times": {"this_property": ["r²SCAN relaxation in a fixed cell, 8 runs (28 atoms, 126 k-points): from 37 s (2 steps) to 1.9 min (8 steps) on 16 vCPUs, summing to 9.3 min.", "r²SCAN single point with band energies, 3 runs (28 atoms, 32 k-points): from 14 s (bands at 36 k-points) to 25 s (bands at 76 k-points) on 16 vCPUs (AMD EPYC), summing to 63 s.", "Together these used 2.8 vCPU-hours."]}}